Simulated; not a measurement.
{"formula": "CuAsO3", "space_group": "R-3", "property": "Seebeck coefficient against doping and temperature", "of": {"carriers": "holes"}, "method": {"name": "Boltzmann equation at a constant relaxation time, on r²SCAN's bands with spin–orbit coupling", "program": "The DFT code and BoltzTraP2 26.3.1", "known_error": "In our tests on six undoped semimetals at 300 K, it had the wrong sign in four, and missed the measured coefficients by 9 to 177 μV/K. In later tests with the DFT code on ScAs and WSi₂, whose bands overlap by over 1 eV, it had the right signs, and missed their small coefficients by up to 7 μV/K. In our tests on 18 doped crystals with gaps under 1 eV in r²SCAN, it missed 76 measured coefficients by 24 μV/K in the median, and nine in ten by under 100."}, "notes": ["BoltzTraP2 interpolated the bands from 206 k-points that symmetry leaves distinct, and misses further points near the edges by about 1 meV.", "Each mass is that of one parabolic band with as many holes and the same conductivity or Seebeck coefficient. Those are of the holes alone, and count the undoped crystal's own among them.", "The values without an axis are for grains of all orientations side by side.", "While one sign of carrier conducts, the coefficient depends on how the relaxation time changes with energy, and not on its length. The second set of values has scattering in proportion to the density of states, which in doped crystals missed measurements by more, nearly always falling short, and sometimes had the wrong sign. Among undoped semimetals it had the measured sign in CoSi, NbP, NbAs, TaAs and ScAs, but on r²SCAN's bands not in Fe₂VAl.", "Doping only moves the Fermi level in the static crystal's bands, which is crude at 10²¹ per cm³. Phonon drag and polarons are left out, and whether the crystal can be so doped or so heated isn't calculated.", "The remaining notes are on the crystal's structure and ground state.", "r²SCAN binds monovalent Cu in oxides too weakly against divalent Cu and the metal, by about 0.1 eV for each Cu atom in our test against measurement. So it makes Cu₂O unstable against CuO and Cu, though the real one is stable.", "r²SCAN puts Cu's and Ag's filled d levels too high, so such a compound's gap is typically 0.8 to 1.5 eV too narrow, and can close."], "caution": "Some of these results are doubtful; see the notes after them.", "structure": {"cell": {"a": 4.955, "c": 14.847}, "sites": [["Cu", "6c", 0, 0, 0.1187], ["As", "6c", 0, 0, 0.3359], ["O", "18f", 0.0039, 0.3807, 0.93]], "relaxed_in": "r²SCAN", "starting_structure": "a calculated one from the Open Quantum Materials Database"}, "values": {"net_doping_per_cm3": [1e+18, 1e+19, 1e+20, 1e+21], "seebeck_coefficient_microvolt_per_K": {"300 K": [-46, -45, -40, 25], "600 K": [-60, -60, -60, -46], "900 K": [-66, -66, -67, -66]}, "seebeck_coefficient_with_scattering_by_density_of_states_microvolt_per_K": {"300 K": [-74, -75, -84, -138], "600 K": [-63, -63, -68, -100], "900 K": [-55, -56, -59, -83]}, "seebeck_coefficient_by_axis_microvolt_per_K": {"a": {"300 K": [-51, -50, -47, -1], "600 K": [-63, -63, -64, -58], "900 K": [-68, -68, -69, -72]}, "c": {"300 K": [-33, -32, -18, 79], "600 K": [-54, -54, -51, -15], "900 K": [-61, -61, -61, -51]}}, "conductivity_over_relaxation_time_1e18_per_ohm_m_s": {"300 K": [8.9, 8.8, 8.2, 7.4], "600 K": [17, 17, 16, 12], "900 K": [25, 25, 24, 19]}, "conductivity_over_relaxation_time_by_axis_1e18_per_ohm_m_s": {"a": {"300 K": [9.9, 9.8, 9.1, 7.5], "600 K": [19, 18, 17, 13], "900 K": [27, 27, 26, 20]}, "c": {"300 K": [7.0, 6.9, 6.6, 7.2], "600 K": [14, 14, 13, 11], "900 K": [20, 20, 19, 16]}}, "undoped_seebeck_coefficient_microvolt_per_K": {"300 K": -46, "600 K": -60, "900 K": -66}, "undoped_seebeck_coefficient_with_scattering_by_density_of_states_microvolt_per_K": {"300 K": -74, "600 K": -63, "900 K": -55}, "undoped_seebeck_coefficient_by_axis_microvolt_per_K": {"a": {"300 K": -51, "600 K": -63, "900 K": -68}, "c": {"300 K": -33, "600 K": -54, "900 K": -61}}, "undoped_conductivity_over_relaxation_time_1e18_per_ohm_m_s": {"300 K": 8.9, "600 K": 17, "900 K": 25}, "undoped_conductivity_over_relaxation_time_by_axis_1e18_per_ohm_m_s": {"a": {"300 K": 9.9, "600 K": 19, "900 K": 27}, "c": {"300 K": 7.0, "600 K": 14, "900 K": 20}}, "undoped_carriers_of_each_sign_per_cm3": {"300 K": 1.6e+20, "600 K": 2.9e+20, "900 K": 4.4e+20}, "fermi_level_below_the_valence_band_top_eV": {"300 K": [-0.07, -0.07, -0.06, -0.02], "600 K": [-0.16, -0.16, -0.15, -0.09], "900 K": [-0.25, -0.25, -0.24, -0.16]}, "conductivity_mass_in_electron_masses": {"300 K": [9.4, 9.4, 9.4, 10], "600 K": [17, 17, 17, 18], "900 K": [24, 24, 24, 24]}, "seebeck_mass_in_electron_masses": {"300 K": [13, 13, 13, 13], "600 K": [11, 11, 11, 10], "900 K": [9.3, 9.3, 9.3, 9.2]}, "highest_power_factor_over_relaxation_time_1e10_W_per_m_K2_s": {"300 K": 0.46}, "doping_at_that_power_factor_per_cm3": {"300 K": 1e+21}, "seebeck_coefficient_at_that_power_factor_microvolt_per_K": {"300 K": 25}, "overlap_of_these_bands_eV": 0.04}, "ground_state": {"method": "r²SCAN", "program": "dft", "energy_above_hull_meV_per_atom": 141, "magnetic_order": "none"}, "notes_on_the_results": {"notes": ["The undoped crystal's own electrons and holes change the coefficient by 10 μV/K or more up to 10²¹ per cm³ at 300 K, up to 10²¹ at 600 K and up to 10²¹ at 900 K, and the second set's often at heavier doping and lower temperature too. Those values, of which some even have their sign reversed, hang on the overlap, and on giving electrons and holes the same relaxation time. r²SCAN can close a real gap. HSE06 gives these bands a gap of 0.80 eV.", "The holes are so heavy that they may hop rather than move in bands, which the calculation assumes.", "The bands have an overlap of 0.04 eV, against an overlap of 0.07 eV without spin–orbit coupling. A narrow gap or an overlap can change much with the method, and these results with it.", "Within 0.3 eV of their top, the valence bands have maxima at a point near k = (0.44, −0.14, 0.7) (6 valleys), at a point near k = (0, 0, 0.5) (2 valleys, 0.10 eV lower), at the zone-boundary point k = (0.5, 0, 0.5) (3 valleys, 0.19 eV lower), at a point near k = (0, 0, 0.31) (2 valleys, 0.27 eV lower) and further off at other points. Here k is in the reciprocal axes of the conventional cell. Valleys with a barrier of under 15 meV between them count as one.", "If the real crystal has a gap, even HSE06 may leave it too narrow or closed, since the structure was relaxed without one, which can move the bonds that set it.", "The undoped values hang on the overlap, and the coefficient above all on the assumption that electrons and holes have the same relaxation time.", "The highest power factor is sought among the dopings of 10¹⁷ to 10²¹ per cm³ that give the coefficient the carriers' own sign, and leave the Fermi level within 0.5 eV of the overlap. At 300 K it is still rising at one of those limits. At 600 and 900 K there is no such doping. At 300 K its coefficient is under 100 μV/K in size, so the carriers' own conduction of heat would leave a poor thermoelectric.", "The remaining notes are on the crystal's structure and ground state.", "Learned potentials relaxed some other structures of this formula and put them higher, and DFT didn't calculate them, so one may still be lower."]}, "run_times": {"this_property": ["r²SCAN+SOC single point with band energies, 3 runs (10 atoms, 675 k-points): from 24 s (bands at 74 k-points) to 26 s (bands at 81 k-points) on 16 vCPUs (AMD EPYC), summing to 76 s.", "BoltzTraP2, band interpolation and Boltzmann transport (10 atoms, 11 bands, 206 irreducible k-points): 9 s on 4 vCPUs (Intel Xeon).", "BoltzTraP2, band interpolation and search for valleys (10 atoms, 11 bands, 206 irreducible k-points): 4 s on 4 vCPUs (Intel Xeon).", "Together these used 21 vCPU-minutes."]}}